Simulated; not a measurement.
{"formula": "BiAsO4", "space_group": "P2_1/c", "property": "point defect", "of": {"defect": "Pr on Bi's site"}, "method": {"name": "HSE06 supercell at one k-point, with the atoms held where r²SCAN left them after a search in PBEsol, and corrected for its size, with the 4f electrons of Pr held in the core, as many as Pr³⁺ has", "program": "VASP 6.6.1, with our DFT code for the band gap and the permittivities, and pydefect 0.10.1 for the correction", "known_error": "This sort of defect wasn't checked systematically, but donors' levels deeper than 0.1 eV were 0.3 eV from measured ones on average, and anion vacancies' 0.5 eV; any level at which the 4f shell of Pr gains or loses an electron is missing, and so is any charge that needs one."}, "notes": ["Charges from +2 to −2 were calculated, in a supercell of 72 atoms whose images lie 9.9 Å apart. There, at one mean-value k-point, away from Γ, VASP relaxed 17 defect structures with PBEsol, and then, with r²SCAN, the best at each charge that the defect held. A relaxation stops, often at its first step in the second functional, once it is predicted to gain under 4 meV more in the first or 8 meV in the second, and that gain is counted. One that runs out of steps may have up to 50 meV left. The size correction (after Kumagai and Oba) uses a static permittivity of 23 to 73 by axis.", "An electron that might trap itself beside it wasn't sought.", "The remaining notes are on the crystal's structure and ground state.", "With spin–orbit coupling a gap in r²SCAN is usually too narrow, so it needn't be nearer the real one than the gap without."], "caution": "Some of these results are doubtful; see the notes after them.", "values": {"stable_charges": null, "transition_levels": null}, "structure": {"cell": {"a": 6.744, "b": 7.206, "c": 8.301, "beta": 126.66}, "sites": [["Bi", "4e", 0.1971, 0.1323, 0.2824], ["As", "4e", 0.3137, 0.6636, 0.202], ["O", "4e", 0.1347, 0.6433, 0.6124], ["O", "4e", 0.1629, 0.5035, 0.2372], ["O", "4e", 0.3599, 0.6018, 0.0267], ["O", "4e", 0.3878, 0.2076, 0.1084]], "relaxed_in": "r²SCAN", "starting_structure": "a measured one from the Crystallography Open Database"}, "ground_state": {"method": "r²SCAN", "program": "our DFT code", "energy_above_hull_meV_per_atom": 0, "magnetic_order": "none"}, "notes_on_the_results": {"notes": ["VASP then ran HSE06 on three of the defect's structures and on the perfect cell, with the atoms held. Those are the states that were stable in r²SCAN or might become so, and the hybrid hasn't tested any other charge. The valence-band top is the perfect cell's highest level, moved by r²SCAN's step from its k-point to the true top, and the gap of 4.8 eV is HSE06's by our DFT code. These values leave out spin–orbit coupling, which narrows the ground state's gap by 0.48 eV.", "Its levels in HSE06 aren't settled, since the study in r²SCAN, with self-interaction taken out, traps a hole on it, and the hybrid binds it less than that study does, and by under 0.6 eV if at all, on a structure from that study.", "Counting from the valence-band top, the study from r²SCAN's energies, in the same gap, has (+1/0) at 0.55 eV. That study's energy at a charge of +1 isn't plain r²SCAN's, whose self-interaction tends to spread a carrier. The trapped hole's energy is taken from its orbital, as calculated in the same structure without that carrier. Not all of that study's levels are settled.", "These further numbers aren't settled. By HSE06's own states, at +2, +1 and 0, the metastable (+1/0) lies 0.03 eV above the valence-band top, and (+2/0) lies 0.27 eV above the valence-band top.", "Another form of this crystal is 1 meV per atom lower, so this one may be unstable to a distortion that this supercell can't hold.", "The remaining notes are on the crystal's structure and ground state.", "Without spin–orbit coupling, a wide gap in r²SCAN of an oxide of Bi is typically within about 10% of the measured edge of absorption."]}, "run_times": {"this_property": ["Our DFT code, r²SCAN single point (24 atoms, 36 k-points): 14 s on 4 vCPUs (AMD EPYC).", "Our DFT code, HSE06 single point with band energies (24 atoms, 20 k-points, bands at 5 k-points): 2.2 min on 16 vCPUs (AMD EPYC).", "Our DFT code, r²SCAN single point with band energies (24 atoms, 60 k-points, bands at 4 k-points): 23 s on 4 vCPUs (AMD EPYC).", "Our DFT code, r²SCAN DFPT Γ-point phonons, permittivity and Born charges with their ground state (24 atoms, 36 k-points, further k-points of its own for the field's response): 76 s on 16 vCPUs (AMD EPYC).", "pydefect, finite-size charge corrections, 23 runs: 2 to 5 s each on 4 vCPUs, summing to 62 s.", "Its runs, timed or not, include those on the perfect crystal, and the semilocal search for the defect's structures."]}}